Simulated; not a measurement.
{"formula": "SmVO3", "space_group": "Pnma", "property": "dielectric response", "method": {"name": "r²SCAN+U (U = 1 eV on V) finite displacements for the vibrations and the Born charges, by forces and Berry phases, and HSE06 perturbation theory for the electronic permittivity, at 0 K, in its magnetic order", "program": "our DFT code", "known_error": "In our tests of this method on magnetic insulators in which HSE06 gave a value, most of them with a U, the electronic permittivity was typically 5% from the measured one (12 crystals, whose mean errors reached 10%), and the static one typically 7% (15, many measured at room temperature, whose mean errors reached 21%), but no tested crystal had 4f in the core."}, "notes": ["Perturbation theory here doesn't take r²SCAN with spin, so the electronic permittivity is HSE06's, on the same structure.", "The indices and the reflectance, at normal incidence, hold well below the gap and above the vibrations, and the polarisability is by Clausius and Mossotti's relation. A single permittivity is a mean over directions, and the single index and the reflectance follow from the mean electronic permittivity. The principal indices are listed lowest first, and the birefringence is their spread.", "Tensors have x along a and y in the plane of a and b, and a Born tensor is that of the atom at its site's listed position, with a row for each direction of the field. An element's sites are numbered in the structure's order.", "The listed frequencies are harmonic, at Γ and transverse, with each degenerate set given once. Stability away from Γ wasn't calculated.", "The remaining notes are on the crystal's structure and ground state.", "Sm is calculated as trivalent, with its 4f electrons held in the core, so their moment and levels are left out. Its PAW file is pslibrary's, regenerated with an added f projector that was set by agreement with VASP.", "Sm's empty 4f level may really lie below the conduction band, and narrow the gap.", "In our tests on oxides, the gap in r²SCAN with a U missed measured ones by 0.5 eV on average, and was about as often too wide as too narrow.", "r²SCAN+U can choose the wrong magnetic order, or give one to a crystal that really has none."], "caution": "Some of these results are doubtful; see the notes after them.", "structure": {"cell": {"a": 5.644, "b": 7.635, "c": 5.398}, "sites": [["Sm", "4c", 0.0628, 0.25, 0.4809], ["V", "4a", 0, 0, 0], ["O", "4c", 0.4714, 0.25, 0.5988], ["O", "8d", 0.2077, 0.5513, 0.693]], "relaxed_in": "r²SCAN+U (U = 1 eV on V)", "starting_structure": "a calculated one from the Materials Project"}, "values": {"static_permittivity": 18.8, "electronic_permittivity": 4.79, "ionic_permittivity": 14.0, "refractive_index": 2.19, "principal_refractive_indices": [2.165, 2.186, 2.217], "birefringence": 0.052, "reflectance_below_the_gap": 0.139, "electronic_polarisability_Å3_per_formula_unit": 7.75, "static_permittivity_tensor": [[18.8, 0, 0], [0, 19.9, 0], [0, 0, 17.7]], "electronic_permittivity_tensor": [[4.91, 0, 0], [0, 4.78, 0], [0, 0, 4.69]], "born_charges_e": [{"site": "Sm", "mean": 4.11, "tensor": [[4.23, 0, 0.31], [0, 3.9, 0], [0.06, 0, 4.19]]}, {"site": "V", "mean": 3.69, "tensor": [[3.9, 0.17, 0.52], [0.12, 4.03, -0.31], [0.71, -0.01, 3.14]]}, {"site": "O1", "mean": -2.65, "tensor": [[-2.03, 0, -0.19], [0, -3.66, 0], [-0.18, 0, -2.27]]}, {"site": "O2", "mean": -2.57, "tensor": [[-3.04, 0.27, 0.56], [0.25, -2.14, -0.04], [0.71, -0.19, -2.53]]}], "infrared_active_frequencies_cm-1": [119, 131, 177, 181, 197, 207, 277, 299, 311, 325, 329, 344, 354, 358, 372, 387, 398, 422, 451, 476, 502, 518, 535, 542, 545], "permittivity_that_each_adds": [0.0, 0.16, 1.96, 2.09, 0.05, 1.62, 0.27, 0.35, 0.0, 1.41, 0.22, 0.45, 0.47, 0.19, 1.16, 1.01, 0.23, 0.92, 0.22, 0.03, 0.0, 0.31, 0.25, 0.45, 0.22], "other_optical_frequencies_cm-1": [87, 105, 108, 137, 141, 157, 161, 182, 230, 239, 250, 282, 290, 309, 325, 354, 355, 363, 380, 385, 436, 440, 456, 494, 501, 501, 517, 529, 530, 662, 667, 702], "highest_polar_longitudinal_frequency_cm-1": 716}, "ground_state": {"method": "r²SCAN+U", "program": "our DFT code", "energy_above_hull_meV_per_atom": 0, "magnetic_order_without_4f_moments": "antiferromagnetic"}, "notes_on_the_results": {"notes": ["Of the 14.0 that the ions add to the mean permittivity, 2.09 comes from the vibration at 181 cm⁻¹ (kinetic energy 37% Sm, 32% V and 30% O), 1.96 from that at 177 cm⁻¹ (35% Sm, 35% O and 29% V) and 1.62 from that at 207 cm⁻¹ (40% Sm, 34% V and 26% O). The lowest vibration that adds 0.1 or more is at 131 cm⁻¹ (87% Sm and 11% V), and adds 0.16. The polar vibrations' mean frequency, weighted by what each adds and taken over inverse squares, is 245 cm⁻¹.", "The lowest optical vibration's kinetic energy is 87% Sm, and the highest one's 100% O.", "Where the gap without exact exchange is narrow or closed, as it is here, HSE06's electronic permittivity can be far off.", "The structure's symmetry forbids piezoelectricity.", "For comparison, the crystal was relaxed again and calculated wholly in PBEsol, with a U of 2.4 eV on V. Its volume there is 1.5% smaller. Its gap on the k-mesh is then 1.38 eV. That gives a mean electronic permittivity of 5.93 and a static one of 19.7, with the lowest vibration at 86 cm⁻¹. That relaxation, and any run in PBEsol with phonons or Berry phases, count in this record's times, but not in its values."]}, "run_times": {"this_property": ["Our DFT code, r²SCAN+U finite-difference Γ-point phonons with their ground state (20 atoms, 96 k-points, spin-polarised): 19 min on 16 vCPUs (Intel Xeon).", "Our DFT code, r²SCAN+U single point with Berry-phase polarisation, 7 runs (20 atoms, 245 k-points, spin-polarised): 18 to 35 s each on one H100 GPU, summing to 3.4 min.", "Our DFT code, r²SCAN+U single point with Berry-phase polarisation, 11 runs (20 atoms, 245 k-points, spin-polarised): 2.3 to 7.8 min each on 16 vCPUs, summing to 43 min.", "Our DFT code, HSE06 single point (20 atoms, 36 k-points, spin-polarised): 7.0 min on 16 vCPUs (AMD EPYC).", "Our DFT code, HSE06 DFPT permittivity and Born charges with their ground state (20 atoms, 36 k-points, spin-polarised): 14 min on 32 vCPUs (AMD EPYC).", "Our DFT code, PBEsol+U single point, 5 runs (20 atoms, spin-polarised): from 12 s (24 k-points, light settings) to 56 s (180 k-points) on 4 vCPUs, summing to 2.1 min.", "Our DFT code, PBEsol+U search for the lowest filling of the orbitals, 2 runs (20 atoms, 18 k-points, spin-polarised, light settings): 34 s to 2.8 min each on 4 vCPUs.", "Our DFT code, PBEsol+U relaxation (20 atoms, 36 k-points, spin-polarised, 7 steps): 89 s on 4 vCPUs (AMD EPYC 9R45).", "Our DFT code, PBEsol+U single point with band energies, 2 runs (20 atoms, 180 k-points, spin-polarised): 26 s (bands at 30 k-points) and 43 s (bands at 101 k-points) on 16 vCPUs.", "Our DFT code, PBEsol+U single point with band energies (20 atoms, 180 k-points, bands at 61 k-points, spin-polarised): 9 s on one H100 GPU.", "Our DFT code, PBEsol+U DFPT Γ-point phonons, permittivity and Born charges with their ground state (20 atoms, 96 k-points, 384-point k-mesh for the field's response in a reduced basis, spin-polarised): 20 min on 16 vCPUs (AMD EPYC).", "Together these used 32 vCPU-hours and 3.5 min of an H100."]}}